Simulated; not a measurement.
{"formula": "Ba2Be2UO6", "space_group": "R-3m", "property": "band gap", "method": {"name": "HSE06, without phonons or spin–orbit coupling", "program": "dft", "known_error": "We have no test on such magnets, and in our tests on four magnetic dioxides of actinides HSE06 missed the measured gap by 0.3 eV on average."}, "notes": ["The least direct gap is taken within one spin.", "Spin–orbit coupling, which is left out, splits a partly filled f shell, and may change this gap markedly.", "Coordinates of k are in the reciprocal axes of the conventional cell.", "The remaining notes are on the crystal's structure and ground state.", "The ground state's moments on uranium are the spins alone, without the orbital moments that spin–orbit coupling brings. The real moments on uranium, and their order, may be quite different, or they may vanish.", "r²SCAN+U can choose the wrong magnetic order, or give one to a crystal that really has none."], "caution": "The crystal's structure or ground state is in some doubt; see the notes after the results.", "values": {"band_gap_eV": 2.67, "gap_type": "indirect", "valence_top_at": "zone-boundary point k = (0, 0, 1.5)", "conduction_bottom_at": "Γ", "least_direct_gap_eV": 2.71, "least_direct_gap_at": "Γ", "band_gap_with_spin_orbit_eV": null, "sizes_of_the_largest_moments_within_atomic_spheres_μB": {"U": 1.67}}, "structure": {"cell": {"a": 5.652, "c": 17.553}, "sites": [["Ba", "6c", 0, 0, 0.2151], ["Be", "6c", 0, 0, 0.4181], ["U", "3a", 0, 0, 0], ["O", "18h", 0.1577, 0.8423, 0.5836]], "relaxed_in": "r²SCAN+U (U = 1 eV on uranium)", "starting_structure": "a calculated one from the Alexandria database"}, "ground_state": {"method": "r²SCAN+U", "program": "dft", "energy_above_hull_meV_per_atom": 37, "band_gap_eV": 1.77, "band_gap_with_spin_orbit_eV": 1.61, "magnetic_order": "ferromagnetic", "kind_of_order_is_decided_in_this_method": false}, "notes_on_the_results": {"notes": ["Both edges belong to the majority spin.", "HSE06 with spin–orbit coupling isn't set up here for magnets. The change that the coupling makes in r²SCAN+U would leave a gap of 2.52 eV, but what it does to this partly filled shell there needn't hold in HSE06.", "The remaining notes are on the crystal's structure and ground state.", "The magnetic order is undecided, since the lowest states are too close to rank with confidence.", "The gap depends on the order: in r²SCAN+U and on the same k-points, another state, with opposed spins and no net moment, has a gap that is 0.19 eV wider."]}, "run_times": {"this_property": ["HSE06 single point with band energies, 2 runs (11 atoms, 50 k-points, bands at 2 k-points, spin-polarised): 36 to 55 s each on 16 vCPUs.", "PBEsol+U single point, 6 runs (11 atoms, 16 k-points, spin-polarised): 3 to 21 s each on 4 vCPUs (AMD EPYC), summing to 59 s.", "PBEsol+U search for the lowest filling of the orbitals (11 atoms, 16 k-points, spin-polarised, light settings): 34 s on 4 vCPUs (AMD EPYC).", "Together these used 30 vCPU-minutes."]}}